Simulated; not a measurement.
{"formula": "Mg2Cu6Al5", "space_group": "Pm-3", "property": "electric field gradients and quadrupole couplings", "method": {"name": "r²SCAN", "program": "dft", "known_error": "In our tests on 74 crystals, 83 quadrupole couplings of various elements lay typically 10% from the measured ones, and within 25% four times in five, though small ones can be far off."}, "notes": ["The gradients are for atoms at rest. Vzz is the tensor's principal value of largest size. A coupling is the size of eQVzz/h, for the isotope's tabulated quadrupole moment Q (Stone, IAEA, INDC(NDS)-0833, 2021). A site's number counts its element's sites in the structure's order."], "caution": "Some of these results are doubtful; see the notes after them.", "values": {"sites": {"Mg": {"Vzz_1e21_V_per_m2": -1.49, "asymmetry": 0.25, "isotope": "25Mg", "quadrupole_coupling_size_MHz": 7.17, "highest_NQR_line_MHz": 2.13}, "Cu1": {"Vzz_1e21_V_per_m2": -1.29, "asymmetry": 0.13, "Vzz_axis": "along ⟨100⟩", "isotope": "63Cu", "quadrupole_coupling_size_MHz": 6.86, "highest_NQR_line_MHz": 3.44}, "Cu2": {"Vzz_1e21_V_per_m2": -0.57, "asymmetry": 0.51, "Vzz_axis": "towards a neighbouring Al", "isotope": "63Cu", "quadrupole_coupling_size_MHz": 3.04, "highest_NQR_line_MHz": 1.58}, "Al1": {"Vzz_1e21_V_per_m2": 0.0}, "Al2": {"Vzz_1e21_V_per_m2": 1.43, "asymmetry": 0.63, "isotope": "27Al", "quadrupole_coupling_size_MHz": 5.06, "highest_NQR_line_MHz": 1.42}, "Al3": {"Vzz_1e21_V_per_m2": -3.11, "asymmetry": 0.0, "isotope": "27Al", "quadrupole_coupling_size_MHz": 11.0, "highest_NQR_line_MHz": 3.31}}}, "structure": {"cell": {"a": 8.194}, "sites": [["Mg", "6f", 0.3208, 0, 0.5], ["Cu", "6e", 0.2274, 0, 0], ["Cu", "12k", 0.5, 0.2452, 0.3348], ["Al", "1b", 0.5, 0.5, 0.5], ["Al", "6g", 0.1666, 0.5, 0], ["Al", "8i", 0.2179, 0.2179, 0.2179]], "relaxed_in": "r²SCAN", "starting_structure": "a calculated one from the Materials Project"}, "ground_state": {"method": "r²SCAN", "program": "dft", "energy_above_hull_meV_per_atom": 0, "magnetic_order": "none"}, "notes_on_the_results": {"notes": ["At Cu2, a coarser mesh of k-points changes the gradient by 8%.", "By Löwdin's projections, Cu1's d orbitals hold 9.72 electrons, and dxy + dx²−y² − (dxz + dyz)/2 − dz² is −0.03, with z along the axis of Vzz; Cu2's d orbitals hold 9.75 electrons, and dxy + dx²−y² − (dxz + dyz)/2 − dz² is +0.03, with z along the axis of Vzz. These counts move charge from anions to cations, so they compare only between sites with like neighbours, and to about 0.03 electron. A positive imbalance makes Vzz more positive, but uneven p orbitals, which aren't counted, often outweigh it.", "At Mg, Al2 and Al3, a coarser mesh of k-points may change the gradient by up to a quarter, or by 0.04 × 10²¹ V/m² where it is small."]}, "run_times": {"this_property": ["r²SCAN single point with electric field gradients, 2 runs (39 atoms): 15 s (5×5×5 k-mesh) and 22 s (250 k-points) on 16 vCPUs (AMD EPYC).", "r²SCAN single point (39 atoms, 250 k-points): 32 s on 16 vCPUs (AMD EPYC).", "Together these used 18 vCPU-minutes."]}}